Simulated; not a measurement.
{"formula": "Ga2Sn2S5", "space_group": "Pna2_1", "property": "an insulator's quasiparticle gap, as photoemission measures it", "method": {"name": "G₀W₀, starting from the crystal as relaxed in r²SCAN", "program": "dft", "settings": {"start": "HSE06"}, "as_run": ["G₀W₀ from HSE06, by the DFT code, on the structure that r²SCAN relaxed in the DFT code, with the screening's full dependence on frequency and without spin–orbit coupling or phonons."], "by_quantity": ["band gap, least direct gap: G₀W₀ from HSE06"], "in_general": "One step of many-body perturbation theory corrects a starting functional's band edges for screened exchange and correlation. Excitons, phonons and spin–orbit coupling, which usually lower absorption edges, are left out. Started from r²SCAN it averaged 0.1 eV above 24 simple solids' measured gaps, and started from HSE06 0.3, scattering by 0.2. From r²SCAN, shallow filled d levels left gaps too narrow, by 1.4 eV in CuCl and 0.5 in ZnO, probably partly because our basis is incomplete. The DFT code calculates the quasiparticle levels. Our own scripts extrapolate them in plane waves and k-points, interpolate the corrections onto the crystal's denser bands, and for heavy atoms may estimate spin–orbit coupling from its effect in r²SCAN."}, "notes": ["G₀W₀ from HSE06, by the DFT code, on the structure that r²SCAN relaxed in the DFT code, with the screening's full dependence on frequency and without spin–orbit coupling or phonons."], "caution": "Some of these results are doubtful; see the notes after them.", "values": {"band_gap_by_G₀W₀_from_HSE06_in_eV": 2.77, "least_direct_gap_by_G₀W₀_from_HSE06_in_eV": 2.85, "excess_of_the_least_direct_gap_over_the_band_gap_by_G₀W₀_from_HSE06_in_eV": 0.07}, "structure": {"cell": {"a": 12.554, "b": 6.328, "c": 10.973}, "sites": [["Ga", "4a", 0.1815, 0.1546, 0], ["Ga", "4a", 0.2307, 0.6471, 0.1663], ["Sn", "4a", 0.0215, 0.4469, 0.5256], ["Sn", "4a", 0.0377, 0.0496, 0.297], ["S", "4a", 0.0059, 0.1438, 0.0588], ["S", "4a", 0.0597, 0.6469, 0.2416], ["S", "4a", 0.1736, 0.9802, 0.8157], ["S", "4a", 0.2131, 0.4904, 0.6424], ["S", "4a", 0.228, 0.4956, 0.9799]], "relaxed_in": "r²SCAN", "starting_structure": "a measured one from the Crystallography Open Database"}, "notes_on_the_results": {"notes": ["Band gap by G₀W₀: 2.77 eV, indirect, from Γ to a point near k = (0.36, 0.32, 0.02). The least direct gap is 2.85 eV, at a point near k = (0, 0.27, 0). Here k is in the reciprocal axes of the conventional cell.", "In HSE06, G₀W₀'s two edge states lie 2.34 eV apart. With bare exact exchange in place of HSE06's exchange and correlation they would lie 7.1 eV apart, so screening takes back 4.3 eV. The quasiparticles' weights Z are 0.78 at the top and 0.81 at the bottom.", "Convergence: 8 k-points, with the screening and the empty bands cut off at 100 eV, give an unconverged 2.66 eV. Extrapolating the mesh, from 4 and 8 points, changes that by −0.02 eV. Extrapolating the basis, by runs with harder PAW files and cutoffs of up to 260 eV on a coarser mesh, from r²SCAN, and by a remainder that is fitted to higher cutoffs in small cells, changes it by +0.13 eV. An edge lies between the mesh's points, where the correction is interpolated. The numerical error is about ±0.06 eV, mostly from the basis.", "Spin–orbit coupling narrows r²SCAN's gap by 0.06 eV."], "on_the_method": {"caveats": ["An edge lies between the mesh's points, where the correction is interpolated. The numerical error is about ±0.06 eV, mostly from the basis."], "uncertainty_of_the_calculation": {"band gap": "0.06 eV"}}}, "run_times": {"this_calculation": ["G₀W₀@HSE06 quasiparticle energies with their ground state (36 atoms, 4 k-points, 2,148 bands, 100 eV screening cutoff): 3.5 min on 16 vCPUs (AMD EPYC).", "G₀W₀@HSE06 quasiparticle energies with their ground state (36 atoms, 8 k-points, 2,148 bands, 100 eV screening cutoff): 3.9 min on 60 vCPUs (Intel Xeon).", "G₀W₀@r²SCAN quasiparticle energies with their ground state, 2 runs (36 atoms, 2 k-points): 38 s (2,148 bands, 100 eV screening cutoff) and 79 s (2,362 bands, 105 eV screening cutoff) on 16 vCPUs (AMD EPYC).", "G₀W₀@r²SCAN quasiparticle energies with their ground state, 2 runs (36 atoms, 2 k-points): 2.0 min (4,428 bands, 165 eV screening cutoff) and 12 min (8,531 bands, 260 eV screening cutoff) on 60 vCPUs.", "r²SCAN single point with band energies, 2 runs (36 atoms, 12 k-points): 21 s (bands at 2 k-points) and 26 s (bands at 4 k-points) on 4 vCPUs.", "r²SCAN+SOC single point with band energies (36 atoms, 12 k-points, with a search for the band edges over many further k-points): 2.4 min on 16 vCPUs (AMD EPYC).", "Together these used 20 vCPU-hours."]}}